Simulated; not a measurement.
{"step": "RhCp(CO)2* → Rh(cyclo[CCHCHCHCH])(CO)2* + H*", "covered_by": "(Cp)*, 3 in the cell, or 1.9 a nm²", "abbreviations": {"Cp": "cyclopentadienyl, C5H5"}, "face": "Rh(111)", "about": "Part of a network of reactions for the thermal atomic layer deposition of Rh on itself. The slab was cut from the crystal at rev-vdW-DF2's lattice (a = 3.811 Å), and is 6.6 Å thick, with its lowest 50% of atoms held. In rev-vdW-DF2's tests of this slab with Cl, CO and an adatom, a finer k-mesh than the energies' moved an energy of adsorption by up to 0.01 eV (0.6%), a wider cell (where the site was the same) by 0.04 eV (2.1%), and more held layers by 0.06 eV (3.0%), where the percentages are of those energies' mean size. The clean slab has no moment in rev-vdW-DF2, but r²SCAN+rVV10 has a magnetic state that is 3 meV an atom lower, which isn't used.", "method": "Plane-wave PAW DFT in our DFT code. rev-vdW-DF2 made the structures and vibrations, from starts that learned potentials proposed, and r²SCAN+rVV10, optB88-vdW and RPBE are single points on those structures. optB88-vdW is close kin to rev-vdW-DF2, so their agreement shows little. RPBE has no dispersion, so it binds large fragments too weakly, to the slab and to each other. A star marks what is adsorbed. Energies are electronic, with no zero-point energy unless they say so. PET-MAD ran with D3 dispersion. The slab is Rh100, with its lowest 50 atoms held, in a cell of 1.57 nm² by 25 Å, with a dipole correction. Its k-mesh is 2×2 shifted for structures and 3×3 for energies, which are extrapolated from a Gaussian smearing of 0.2 eV. Each energy had a search for lower electronic states. rev-vdW-DF2's also tested for a magnet, and the other methods have spin only where it found one. In a bond or a structure the slab's atoms are marked (s) and the layer's (l), and z is from the slab's highest atom under the layer alone. Atoms count as bonded within 1.22 times the sum of their covalent radii plus 0.1 Å, and hollows of different stacking aren't told apart. Wavenumbers are with the slab held still, so by the reduced mass the stretch of a bond to one of its atoms is too low, by up to about half where that atom is much the lighter. The layer is held still too, so the stretch of a heavy atom's bond to one of its light atoms can be several times too low. The layer's copies are spectators, and whatever the equation names is added to them. Every structure has that same count, which stay whole on the slab but are arranged anew, and its energy is taken against the layer alone, as its own search arranged it, which needn't be the lowest way. What is added can squeeze the spectators into the rest of a small cell, which can cost more than on a wide face at this coverage. Only a metal atom that is added, bare or in a complex, may bond to spectators, and not if one of its ligands is their like. Any other bond to one counts as another species, and so as another step. Whether such a layer would form, or last at a process's temperature, isn't tested here. Each reactant and product is at its lowest found, in a cell of its own with the whole layer. But RhCp(CO)2* was sought by landing the free molecule, so a lower form may lie behind a barrier. A path may pass through such a form, and the values still count from the given one.", "the_layer_alone_in_rev-vdW-DF2": {"copies_by_their_bonds": {"C to 1 Rh (×5)": 3}}, "search": "The learned potential PET-MAD began 18 scans and 40 guesses with the bonds half made, tried tops in 64 further arrangements of the spectators, and refined the lowest. DFT tried 3 of its lowest paths, and a lower one may exist. Moves between sites, of the spectators too, are taken to be faster than the step.", "known_errors": ["Against 15 barriers of small molecules on Ru, Rh, Ir and NiAl, derived from measurements (three are those of functionals that match molecular beams, one of them RPBE), the mean absolute error was 0.41 eV (46% of the mean size) in rev-vdW-DF2, 0.50 (55%) in r²SCAN+rVV10, 0.35 (39%) in optB88-vdW and 0.16 (18%) in RPBE. On average rev-vdW-DF2 put the 7 from the gas 0.56 eV (77%) too low, the 5 splittings on the surface 0.29 eV (31%) too low and the 3 recombinations 0.28 eV (22%) too high. In rev-vdW-DF2, 29 differences between them of over 0.2 eV (0.87 on average) were 58% off, and 86% had the right sign. So rev-vdW-DF2 missed our pass mark (0.2 eV and 25%, with differences under 50% off and 85% right in sign). RPBE met it. Trends between faces are barely tested. No measured case had a halogen, a precursor or a large ligand, or was on Mo or a silicide.", "In all 26 whole reactions that were checked against tabulated enthalpies (of metal halides, carbonyls and RuO₄), all four methods put the way from the gaseous precursor to the film too far uphill, by a mean 1.6 to 1.9 eV a molecule (47% to 57% of the mean size). Their spread doesn't show this error, and how it's shared among the steps is unknown.", "That check is of clean faces. Among spectators only two values were checked, water's binding among O on Ru and CO's barrier to burning among O on Rh (with 0.44 of a layer, against the measured 0.5), and the mean absolute error was 0.18 eV (20% of the mean size) in rev-vdW-DF2, 0.33 (37%) in r²SCAN+rVV10, 0.18 (21%) in optB88-vdW and 0.27 (30%) in RPBE. These are too few for a pass.", "A lower arrangement may exist. A fragment that is no step's reactant has seldom had such a start.", "Of 161 random states and tops on covered faces, a search twice as long from another seed found one lower by over 0.1 eV for 29 (18%), by 1.12 eV at most, and only a higher one for 25. It found one for 1 of the 2 that had none.", "In 14 random cases with no spin in the narrower cells, VASP's r²SCAN+rVV10 gave the saddles' heights over their two ends within 0.008 eV of this program's on average (1.0% of their mean size), and 0.04 eV at worst."], "outcome": "The top is a saddle that was converged on DFT's forces, with a negative curvature along its mode. DFT relaxations from its two sides gave the structures before and after it. Those could stop at 0.05 eV/Å, so either may be a shelf and no true minimum.", "top_above_the_reactants_eV": {"covered": {"rev-vdW-DF2": 0.7, "r²SCAN+rVV10": 0.67, "optB88-vdW": 0.8, "RPBE": 1.06, "range": "0.39 eV, 48% of their mean size (0.13 eV without RPBE)"}, "clean": {"rev-vdW-DF2": 0.53, "r²SCAN+rVV10": 0.44, "optB88-vdW": 0.75, "RPBE": 1.17}}, "top_above_the_free_molecule_eV": {"covered": {"rev-vdW-DF2": -2.46, "r²SCAN+rVV10": -2.99, "optB88-vdW": -2.43, "RPBE": 0.12, "range": "3.11 eV, 156% of their mean size (0.56 eV without RPBE)", "signs": "differ, but only by RPBE's"}, "clean": {"rev-vdW-DF2": -2.64, "r²SCAN+rVV10": -3.2, "optB88-vdW": -2.43, "RPBE": -0.25}}, "rise_of_the_top_from_the_clean_face_eV": {"rev-vdW-DF2": 0.18, "r²SCAN+rVV10": 0.22, "optB88-vdW": -0.01, "RPBE": 0.37, "range": "0.38 eV, 195% of their mean size (0.23 eV without RPBE)", "signs": "too near zero to tell"}, "entrance": "PET-MAD pressed the molecule through the layer onto the slab and lifted it off in several ways, and DFT relaxed only the highest point of the lowest one or two, with the height of its centre held and springs that keep its bonds from stretching far, which can raise it. A point whose layer then moved by over 0.8 Å is passed over, so the easiest way in may be lower. It lay 3.6 Å from the slab, and at -0.29 eV against the free molecule in rev-vdW-DF2. So no clear barrier over the gas was seen, but the potential may hide one further in.", "rates": {"about": "By transition-state theory, at kT/h over the highest in free energy of the top and the two sides, with no tunnelling, diffusion or count of equivalent paths. Where two fragments meet, a constant is per site, and is to be multiplied by both coverages. The adsorbate's atoms vibrate harmonically on a rigid slab, with imaginary modes and those under 50 cm⁻¹ raised to that, which understates the entropy of what is loosely bound. They leave out the layer's own vibrations and the entropy of its arrangements. The products apart have no energy here, so no rise to them is counted.", "°C": [200, 300, 400], "forward": {"rev-vdW-DF2_zero_point_change_to_the_top_eV": -0.17, "rev-vdW-DF2_prefactor_over_the_top_at_300_°C_per_s": "1.7e+12", "log10_rate_constant_per_s": {"rev-vdW-DF2": [6.5, 7.6, 8.3], "r²SCAN+rVV10": [6.8, 7.8, 8.5], "optB88-vdW": [5.4, 6.7, 7.6], "RPBE": [2.7, 4.4, 5.6], "range": [4.1, 3.4, 2.9], "range_without_RPBE": [1.4, 1.1, 0.9]}}, "from_the_gas": {"about": "Of an ideal gas that is trapped at every collision, and then either leaves or takes this step, on 15 sites a nm². It assumes a free way to where the path begins, which may be a ready hole in the layer, so the real chance may be orders of magnitude lower.", "collisions_per_site_and_s_at_10_Pa": [5400.0, 4900.0, 4500.0], "log10_chance_per_collision_if_the_way_in_is_free": {"rev-vdW-DF2": [0.0, 0.0, 0.0], "r²SCAN+rVV10": [0.0, 0.0, 0.0], "optB88-vdW": [0.0, 0.0, 0.0], "RPBE": [-6.1, -6.0, -5.9], "range": [6.1, 6.0, 5.9], "range_without_RPBE": [0.0, 0.0, 0.0]}}}, "in_rev-vdW-DF2": {"apart": {"RhCp(CO)2*": "Rh to 3 Rh; C to 1 Rh (×2)", "H*": "H to 3 Rh"}, "along_the_path": {"before": {"eV_against_the_top_on_the_structures_mesh": -0.61, "parting_C6–H7_Å": 1.09, "bonded": "Rh to 3 Rh; C to 1 Rh (×2)"}, "top": {"eV_against_the_top_on_the_structures_mesh": 0.0, "parting_C6–H7_Å": 1.54, "bonded": "Rh to 3 Rh; C to 1 Rh (×3); H to 1 Rh"}, "after": {"eV_against_the_top_on_the_structures_mesh": -0.56, "parting_C6–H7_Å": 2.47, "bonded": "Rh to 3 Rh; C to 1 Rh (×3); H to 3 Rh"}}, "at_the_top": {"bonds_to_the_slab_Å": {"Rh1–Rh(s)": [2.55, 2.66, 3.01], "C6–Rh(s)": [2.06], "H7–Rh(s)": [1.61], "C12–Rh(s)": [1.97], "C14–Rh(s)": [1.97]}, "own_bonds_Å": {"Rh1–C2": 2.23, "Rh1–C4": 2.27, "C2–C4": 1.44, "Rh1–C6": 2.43, "C4–C6": 1.45, "Rh1–C8": 2.4, "C6–C8": 1.44, "Rh1–C10": 2.27, "C2–C10": 1.42, "C8–C10": 1.44, "Rh1–C12": 2.05, "C12–O13": 1.2, "Rh1–C14": 2.01, "C14–O15": 1.19}, "bader_charge_e": -0.54, "bader_charges_e": {"Rh1": 0.42, "C2": -0.09, "C4": -0.11, "C6": -0.16, "C8": -0.12, "C10": -0.09, "C12": 0.78, "O13": -1.13, "C14": 0.8, "O15": -1.13}, "work_function_eV": {"the_layer_alone": 4.02, "with_it": 4.12}, "wavenumbers_cm-1": "770i 47 67 80 90 112 159 192 214 219 239 256 284 318 347 396 406 450 464 469 524 555 574 730 770 799 810 817 860 986 994 1034 1085 1148 1248 1290 1346 1390 1703 1744 1886 3107 3116 3134 3151", "to_the_nearest_spectators_Å": ["H9–H(l) 2.02", "O15–H(l) 2.48", "C12–H(l) 2.74"], "structure_Å": "Rh1 0.00 0.00 2.02; C2 -0.25 -1.24 3.86; H3 -0.93 -0.91 4.65; C4 -0.61 -2.06 2.74; H5 -1.61 -2.44 2.52; C6 0.58 -2.36 1.95; H7 0.61 -3.85 1.56; C8 1.65 -1.65 2.60; H9 2.69 -1.69 2.30; C10 1.13 -0.95 3.75; H11 1.72 -0.34 4.44; C12 -1.82 0.96 2.01; O13 -2.58 1.09 2.92; C14 1.01 1.74 1.94; O15 1.50 2.48 2.73; Rh(s) -1.86 1.36 0.09; Rh(s) -0.55 -0.95 -0.29; Rh(s) 0.89 1.47 -0.01; Rh(s) 0.80 -3.22 0.09; H(l) 4.61 -1.10 2.54; H(l) 0.78 4.83 2.43; H(l) -1.68 3.67 2.35"}}, "doubts": ["Some of these results are doubtful; see the notes after them."], "notes_on_the_results": {"doubts": ["On PET-MAD 7 of 64 starts of RhCp(CO)2* on the clean face broke up, so it may split as it lands. Its state is only the lowest that stayed whole."]}, "run_times": ["a search for a fragment's layers with the learned potential PET-MAD (160 atoms): 1,438 s on 16 vCPUs (AMD EPYC).", "anneals by molecular dynamics, and relaxations with a learned potential, and not DFT (130 atoms): 100 s on one shared H100.", "relaxations with a learned potential, and not DFT (130 atoms): 1 s on one shared H100.", "rev-vdW-DF2 relaxation of a slab in our DFT code, 4 runs (130 atoms): 118 to 147 s each on 16 vCPUs (AMD EPYC).", "rev-vdW-DF2 single point on a slab in our DFT code, with a search for lower electronic states, 3 runs (130 to 145 atoms): 117 to 1,497 s each on 16 vCPUs (AMD EPYC).", "a search for a fragment's poses with the learned potential PET-MAD (115 atoms): 945 s on 16 vCPUs (AMD EPYC).", "a search for a step's saddles with the learned potential PET-MAD, 2 runs (115 to 145 atoms): 998 to 1,608 s each on 16 vCPUs (AMD EPYC).", "a search for a fragment's poses among spectators with the learned potential PET-MAD (145 atoms): 1,419 s on 16 vCPUs (AMD EPYC).", "rev-vdW-DF2 search for a saddle and its ends in our DFT code, with the learned potential PET-MAD choosing the steps (145 atoms): 2,171 s on 16 vCPUs (AMD EPYC).", "r²SCAN+rVV10 single point on a slab in our DFT code, with a search for lower electronic states, 2 runs (130 to 145 atoms): 287 to 532 s each on 16 vCPUs (AMD EPYC).", "optB88-vdW single point on a slab in our DFT code, with a search for lower electronic states, 2 runs (130 to 145 atoms): 89 to 144 s each on 16 vCPUs (AMD EPYC).", "RPBE single point on a slab in our DFT code, with a search for lower electronic states, 2 runs (130 to 145 atoms): 79 to 114 s each on 16 vCPUs (AMD EPYC, Intel Xeon).", "rev-vdW-DF2 force constants of an adsorbate by finite differences in our DFT code, 3 runs (145 atoms): 1,083 to 1,599 s each on 16 vCPUs (AMD EPYC, Intel Xeon)."]}